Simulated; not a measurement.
{"formula": "Sr2AgO3", "space_group": "Immm", "property": "Bader charges", "method": {"name": "r²SCAN, with Bader's analysis of the density", "program": "our DFT code", "known_error": "In our tests on over 100 crystals, our DFT code's and VASP's mean charges of an element differed by 0.01 e in the median, and by about 0.3 e at most, in perchlorates, where our DFT code's match a calculation with all the electrons."}, "notes": ["Sites are numbered by element in the order of the structure's list, and are given only where an element's atoms differ by 0.05 e or more.", "A Bader charge is not an oxidation state: in a salt it's usually smaller, and in an alloy it also counts how the atoms share the space.", "Our own script averages the atoms' charges, and gives any maximum of the density on a bond between two like atoms of a non-metal or metalloid to those atoms.", "Electrons between the atoms, as in an electride, count as an atom's unless the density has a maximum there."], "caution": "The crystal's structure or ground state is in some doubt; see the notes after the results.", "values": {"mean_charges_e": {"Ag": 0.75, "Sr": 1.57, "O": -1.3}, "charges_of_unlike_sites_e": {"O1": -1.21, "O2": -1.34}, "mean_basin_volumes_Å3": {"Ag": 16.8, "Sr": 16.6, "O": 14.6}}, "structure": {"cell": {"a": 3.466, "b": 4.157, "c": 13.043}, "sites": [["Ag", "2a", 0, 0, 0], ["Sr", "4i", 0, 0, 0.3511], ["O", "2d", 0.5, 0, 0.5], ["O", "4i", 0, 0, 0.1634]], "relaxed_in": "r²SCAN", "starting_structure": "a calculated one, made by putting other elements into a structure from the Materials Project or the Crystallography Open Database and relaxing it with the learned potential PET-OMat"}, "ground_state": {"method": "r²SCAN", "program": "our DFT code", "energy_above_hull_meV_per_atom": 0, "magnetic_order": "none"}, "notes_on_the_results": {"notes": ["The remaining notes are on the crystal's structure and ground state.", "By the formula's charges, there are holes on its Ag or its anions, which r²SCAN may spread too far. So the real crystal may have moments or a gap, as most other salts with such holes do in our calculations."]}, "run_times": {"this_property": ["Our DFT code, r²SCAN single point with Bader charges (6 atoms, 972 k-points): 16 s on 4 vCPUs (AMD EPYC)."]}}